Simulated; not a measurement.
{"formula": "Mn3Cr3Nb2O16", "space_group": "P1", "property": "Bader charges", "method": {"name": "r²SCAN+U (U = 1.7 eV on Mn and 1 eV on Cr), with Bader's analysis of the density", "program": "our DFT code", "known_error": "In our tests on over 100 crystals, our DFT code's and VASP's mean charges of an element differed by 0.01 e in the median, and by about 0.3 e at most, in perchlorates, where our DFT code's match a calculation with all the electrons."}, "notes": ["Sites are numbered by element in the order of the structure's list, and are given only where an element's atoms differ by 0.05 e or more.", "A Bader charge is not an oxidation state: in a salt it's usually smaller, and in an alloy it also counts how the atoms share the space.", "Our own script averages the atoms' charges, and gives any maximum of the density on a bond between two like atoms of a non-metal or metalloid to those atoms.", "The remaining notes are on the crystal's structure and ground state.", "In our tests on oxides, the gap in r²SCAN with a U missed measured ones by 0.5 eV on average, and was about as often too wide as too narrow.", "r²SCAN+U can choose the wrong magnetic order, or give one to a crystal that really has none."], "structure": {"cell": {"a": 5.791, "b": 5.774, "c": 9.173, "alpha": 89.83, "beta": 90.99, "gamma": 119.5}, "sites": [["Mn", "1a", 0, 0, 0], ["Mn", "1a", 0.0011, 0.4933, 0.9998], ["Mn", "1a", 0.1837, 0.8312, 0.4951], ["Cr", "1a", 0.4953, 0.4942, 0.9982], ["Cr", "1a", 0.676, 0.3255, 0.4956], ["Cr", "1a", 0.6833, 0.8435, 0.5092], ["Nb", "1a", 0.182, 0.3342, 0.2823], ["Nb", "1a", 0.4927, 0.9958, 0.7838], ["O", "1a", 0.0112, 0.4986, 0.3837], ["O", "1a", 0.1524, 0.3219, 0.8935], ["O", "1a", 0.1624, 0.8272, 0.8857], ["O", "1a", 0.303, 0.6197, 0.119], ["O", "1a", 0.304, 0.1741, 0.1194], ["O", "1a", 0.3566, 0.1348, 0.6156], ["O", "1a", 0.3592, 0.7032, 0.6197], ["O", "1a", 0.5039, 0.9817, 0.3926], ["O", "1a", 0.5085, 0.5012, 0.382], ["O", "1a", 0.6691, 0.3292, 0.8821], ["O", "1a", 0.6679, 0.8335, 0.8842], ["O", "1a", 0.7968, 0.1345, 0.6252], ["O", "1a", 0.8492, 0.6714, 0.5889], ["O", "1a", 0.8427, 0.6673, 0.0962], ["O", "1a", 0.8725, 0.183, 0.1153], ["O", "1a", 1.0132, 0.0032, 0.3867]], "relaxed_in": "r²SCAN+U (U = 1.7 eV on Mn and 1 eV on Cr)", "starting_structure": "a calculated one from the Materials Project"}, "values": {"mean_charges_e": {"Mn": 1.99, "Cr": 1.94, "Nb": 2.87, "O": -1.1}, "charges_of_unlike_sites_e": {"Cr1": 1.88, "Cr2": 1.9, "Cr3": 2.04, "O1": -1.16, "O2": -1.06, "O3": -1.14, "O4": -1.08, "O5": -1.09, "O6": -1.09, "O7": -1.07, "O8": -1.06, "O9": -1.15, "O10": -1.16, "O11": -1.16, "O12": -1.08, "O13": -1.03, "O14": -1.06, "O15": -1.03, "O16": -1.15}, "mean_basin_volumes_Å3": {"Mn": 6.8, "Cr": 7.5, "Nb": 9.2, "O": 12.9}}, "ground_state": {"method": "r²SCAN+U", "program": "our DFT code", "energy_above_hull_meV_per_atom": 82, "magnetic_order": "ferromagnetic"}, "run_times": {"this_property": ["Our DFT code, r²SCAN+U single point with Bader charges (24 atoms, 168 k-points, spin-polarised): 3.2 min on 16 vCPUs (AMD EPYC)."]}}